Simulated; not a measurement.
{"formula": "CoSi", "space_group": "C2/m", "property": "Bader charges", "method": {"name": "r²SCAN, with Bader's analysis of the density", "program": "our DFT code", "known_error": "In our tests on over 100 crystals, our DFT code's and VASP's mean charges of an element differed by 0.01 e in the median, and by about 0.3 e at most, in perchlorates, where our DFT code's match a calculation with all the electrons."}, "notes": ["A Bader charge is not an oxidation state: in a salt it's usually smaller, and in an alloy it also counts how the atoms share the space.", "Our own script averages the atoms' charges, and gives any maximum of the density on a bond between two like atoms of a non-metal or metalloid to those atoms.", "Electrons between the atoms, as in an electride, count as an atom's unless the density has a maximum there.", "The remaining notes are on the crystal's structure and ground state.", "r²SCAN puts the magnetic metals Cr, Fe and Co too low in energy beside many of their compounds, so one that has been made can seem unstable, most of all where that element is among its competing phases."], "caution": "The crystal's structure or ground state is in some doubt; see the notes after the results.", "values": {"mean_charges_e": {"Co": -0.54, "Si": 0.54}, "mean_basin_volumes_Å3": {"Co": 11.1, "Si": 10.1}}, "structure": {"cell": {"a": 8.143, "b": 2.737, "c": 3.926, "beta": 104.47}, "sites": [["Co", "4i", 0.1148, 0, 0.3047], ["Si", "4i", 0.3783, 0, 0.1848]], "relaxed_in": "r²SCAN", "starting_structure": "a calculated one from the Alexandria database"}, "ground_state": {"method": "r²SCAN", "program": "our DFT code", "energy_above_hull_meV_per_atom": 90, "magnetic_order": "antiferromagnetic"}, "notes_on_the_results": {"notes": ["The remaining notes are on the crystal's structure and ground state.", "The crystal lies 90 meV per atom above another structure of this formula, a measured one (COD 1010036) in space group P2_13.", "DFT often gives a metal weak moments that the real one lacks, so this one's may not be real."]}, "run_times": {"this_property": ["Our DFT code, r²SCAN single point with Bader charges (8 atoms, 2,688 k-points, spin-polarised): 70 s on 16 vCPUs (Intel Xeon)."]}}